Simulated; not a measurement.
{"formula": "CsNaYCl5", "space_group": "C2/c", "property": "effective masses", "method": {"name": "r²SCAN+rVV10 without spin–orbit coupling or phonons, as the bare bands' conductivity masses, averaged over each edge's carriers at 300 K", "program": "The DFT code and BoltzTraP2 26.3.1", "known_error": "We have no test on bands as narrow as its holes', whose masses depend strongly on the functional, and whose real carriers often hop as small polarons, while in our tests the electrons' masses of 12 semiconductors were 8% off HSE06's."}, "notes": ["A carrier's mass is the harmonic mean over directions.", "The distance to the next band is the least at one k-point, among the states within 0.1 eV of the edge.", "Values are capped at 50 mₑ. A heavier mass is only rough, and the interpolation's noise can make it far too light.", "Coordinates of k are in the reciprocal axes of the conventional cell.", "The remaining notes are on the crystal's structure and ground state.", "The gap of a halide in r²SCAN+rVV10 is typically 25 to 35% too narrow, by our tests."], "values": {"electron_mass_mₑ": 2.0, "electron_masses_by_direction_mₑ": {"along c": 0.79, "normal to the bc plane": 6.2, "along b": 26}, "electron_density_of_states_mass_mₑ": 3.3, "effective_density_of_conduction_states_at_300_K_per_cm3": 1.5e+20, "conduction_bottom_at": "Γ", "distance_to_the_next_conduction_band_eV": 0.12, "hole_mass_mₑ": 5.9, "hole_masses_by_direction_mₑ": {"along b": 4.0, "at 2° from a": 4.1, "at 2° from the normal to the ab plane": "over 50"}, "hole_density_of_states_mass_mₑ": 9.2, "effective_density_of_valence_states_at_300_K_per_cm3": 7e+20, "valence_top_at": "zone-boundary point k = (0.5, 0.5, −0.5)", "distance_to_the_next_valence_band_eV": 0.0}, "structure": {"cell": {"a": 8.507, "b": 12.721, "c": 9.925, "beta": 105.73}, "sites": [["Cs", "4e", 0, 0.3443, 0.25], ["Na", "4e", 0, 0.6743, 0.25], ["Y", "4a", 0, 0, 0], ["Cl", "4e", 0, 0.0722, 0.25], ["Cl", "8f", 0.0955, 0.19, 0.5867], ["Cl", "8f", 0.1926, 0.4421, 0.9564]], "relaxed_in": "r²SCAN+rVV10", "starting_structure": "a calculated one from the Alexandria database"}, "ground_state": {"method": "r²SCAN+rVV10", "program": "dft", "energy_above_hull_meV_per_atom": 69, "magnetic_order": "none"}, "notes_on_the_results": {"notes": ["Holes, whose edge lies at the zone-boundary point k = (0.5, 0.5, −0.5): 3.96 mₑ along b, 4.07 at 2° from a and 78 at 2° from the normal to the ab plane, with a harmonic mean of 5.87. Their density-of-states mass, with all bands and valleys, is 9.20 mₑ. At the edge's own wavevector, the next band lies 0.19 eV lower. Among the states within 0.1 eV of the edge, that vertical distance falls to zero."]}, "run_times": {"this_property": ["r²SCAN+rVV10 single point with band energies, 5 runs (16 atoms, 18 k-points): from 15 s (bands at 39 k-points) to 28 s (bands at 320 k-points) on 16 vCPUs, summing to 1.7 min.", "BoltzTraP2, band interpolation and Boltzmann transport (16 atoms, 14 bands, 522 irreducible k-points): 5 s on 4 vCPUs (AMD EPYC).", "Together these used 28 vCPU-minutes."]}}